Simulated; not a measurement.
{"what": "Modifying a surface, as before an etch: OH replaced by F, on β-Si₃N₄(0001) with 6.0 OH and 6.0 NH per nm²", "coverage": "3 exchanges in the cell, which is 2.0 per nm², or 1 for each (1×1) cell of the unreconstructed face", "series": "The coverage changes, through 1, 3, 6 and 9 in the cell.", "method": "Plane-wave PAW DFT in our DFT code, with a smooth cutoff centred on 570 eV, a Γ-centred 2×2 mesh, a dipole correction, and Gaussian smearing of 0.02 eV, extrapolated to zero. Slabs and gases were relaxed in r²SCAN+rVV10. RPBE, rev-vdW-DF2 and HSE06 are single points on the r²SCAN+rVV10 structures and lattice, and of those only rev-vdW-DF2 has dispersion. The cell keeps the untreated lattice, so a modified layer can be strained. Energies have no zero-point, thermal or spin–orbit terms, and none is a barrier. Each slab's energy had a search for lower electronic states, spin-polarised ones included (a lighter one in HSE06). Each gas is the lowest of a few shapes, in each functional's own lowest spin, which needn't be the measured ground state.", "starting_surface": "H₃₆N₆₀O₉Si₄₅, over 149.9 Å². The slab was cut from the bulk crystal, with five atomic planes. Its lowest layers are held at the bulk's places, and their cut bonds are capped with H. Its top was annealed with the learned potential PET-MAD-S 1.6, and r²SCAN+rVV10 then chose among several forms. The crystal's own narrow channels run straight through the slab, to its held back. Its lowest empty level lies at its back.", "search": "Basin hopping with short anneals, on the learned potentials PET-MAD-XS and PET-MAD-S (1.6), which have no spin, tried 5,268 structures, with the added atoms on the surface, in its bonds and beneath it. The lowest structures with other added elements were also tried here, first on a learned potential. The surface's own atoms could move, but none was added or lost beyond the exchange, which fixes only the net composition. A structure didn't count if a molecule had come off (but for a hydride that hydrogen bonds hold), if two like added atoms had bonded, if one lay among the held atoms, or if it stood over 6 Å above the starting top. DFT calculated 16 of them and relaxed 14, with PET-MAD-S choosing the optimiser's steps. The lowest in this cell needn't be the real surface's form, nor one that it can reach.", "known_errors": "This surface's values haven't been checked against measurements. On elemental metals, r²SCAN+rVV10 overbound 14 measured adatoms by a mean 12% of their bonds (0.41 eV), and RPBE erred by 5%. Against nine measured enthalpies of reactions among main-group gases, the bare electronic energies were off by a mean 2% (0.16 eV) in r²SCAN+rVV10, 8% in RPBE, 5% in rev-vdW-DF2 and 2% in HSE06. Against four of tungsten's fluorides, which also lack spin–orbit coupling, r²SCAN+rVV10 overbound by a mean 7% (0.9 eV). Removal energies haven't been checked against measurements, and aren't etch rates. They can jump by several eV between coverages, with how well the hole heals. Of about 1,600 whose remaining atoms another calculation also reached, a fifth were over 10% lower with the rest in its lowest known form. RPBE's removal energies can be far below the others'. In one test each on Si, TiN and HfO₂, relaxing the slabs in RPBE at its own volume raised them by 1, 5 and 19% (up to 0.65 eV), which closed under a fifth of that difference. A second search, twice as hard and from another seed, ended over 0.05 eV a cell above or below the first in 3 of 78 plain overlayers, and in 33 of 76 rebuilt layers. Those 33 differed by a median 3% of the mean reaction energy (0.04 eV), and four by over 10%. On the same structures and one k-point, VASP differed from our DFT code by a mean 0.7% in both 173 reaction energies (0.01 eV) and 100 removal energies (0.03 eV).", "lowest_structure_in_r²SCAN+rVV10": "The added atoms lie on the surface, and break none of its back bonds.", "reaction_energies_eV (negative is downhill)": [{"reaction": "OH(surface) + HF(g) → F(surface) + H₂O(g)", "mean_from_the_starting_surface": {"r²SCAN+rVV10": -0.4, "RPBE": -0.48, "rev-vdW-DF2": -0.36, "HSE06": -0.42}, "methods_on_its_sign": "they agree, but in r²SCAN+rVV10 the starting surface's own lower form could account for its being downhill", "mean_from_1_to_3_in_the_cell": {"r²SCAN+rVV10": -0.43, "RPBE": -0.5, "rev-vdW-DF2": -0.39, "HSE06": -0.45}}, {"reaction": "OH(surface) + 1/2 F₂(g) → F(surface) + 1/2 O₂(g) + 1/2 H₂(g)", "mean_from_the_starting_surface": {"r²SCAN+rVV10": -0.73, "RPBE": -0.82, "rev-vdW-DF2": -0.64, "HSE06": -0.71}, "methods_on_its_sign": "they agree, but in r²SCAN+rVV10 the starting surface's own lower form could account for its being downhill"}], "the_modified_layer": {"about": "All in r²SCAN+rVV10, as means over each group. For the surface's own atoms, two numbers are the values before and after the modification. Bonds are judged by distance. A back bond joins two of the starting surface's atoms, other than H and terminal groups, and counts as broken once it's 25% longer or another atom has gone into it. ICOHP (more negative for a stronger covalent bond, and not a bond energy) and the bond order ICOBI come from our DFT code's own, still provisional projection, and compare only between bonds of the same elements. Bader's charges are left out where their basins are in doubt. Löwdin's depend on the projection, and show only trends.", "added_atoms": [{"atoms": "3 F, bonded to 1 Si", "height_over_those_Å": 1.26, "Bader_charge_e": -0.88, "Löwdin_charge_e": -0.48, "F–Si": {"length_Å": 1.594, "ICOHP_eV": -8.77, "ICOBI": 0.64}}], "lowest_and_highest_added_atom_over_the_starting_top_Å": [-0.08, -0.08], "mean_distance_to_the_nearest_like_added_atom_Å": {"F": 4.73}, "the_surface's_atoms": [{"atoms": "3 Si, bonded to 1 F of the added atoms", "rise_Å": -0.03, "Bader_charge_e": [3.25, 3.26], "change_of_Löwdin_charge_e": 0.08, "back_bonds_an_atom": {"before": 3.0, "kept": 3.0}, "kept_back_bonds": {"to": "N", "length_Å": [1.724, 1.714], "ICOHP_eV": [-8.18, -8.36], "ICOBI": [0.781, 0.803]}}], "broken_back_bonds_in_the_cell": 0}, "levels_eV": {"about": "The edges are the highest filled and lowest empty levels on the mesh, from the vacuum over the top face. The whole slab's are often states of its untreated back, so the upper half's take only levels with a third or more of their weight above about the starting slab's middle, and can jump by 1 eV or more as a level crosses that share. They are a thin slab's, which may be surface states, and aren't the bulk's ionisation energy or electron affinity.", "edges": {"r²SCAN+rVV10": {"before": {"whole_slab": [-6.61, -1.92], "upper_half": [-6.83, -1.44]}, "after": {"whole_slab": [-6.46, -1.78], "upper_half": [-6.58, -1.25]}}, "HSE06": {"before": {"whole_slab": [-7.24, -2.17], "upper_half": [-7.47, -1.27]}, "after": {"whole_slab": [-7.11, -2.04], "upper_half": [-7.24, -1.13]}}}, "rise_of_the_vacuum_level_over_the_held_atoms'_potential": {"r²SCAN+rVV10": -0.14, "RPBE": -0.13, "rev-vdW-DF2": -0.14, "HSE06": -0.13}}, "other_structures": {"others_that_r²SCAN+rVV10_relaxed_to_within_0.01_to_0.2_eV_a_cell": 5, "some_with_other_sites_or_bonds (which needn't be the next lowest)": [{"r²SCAN+rVV10_energy_above_this_one_eV_a_cell": 1.2, "added_atoms": "3 F bonded to 1 Si. Broken bonds of the surface's own: 1. New ones: 1."}]}, "structure": {"about": "Relaxed in r²SCAN+rVV10, in Cartesian Å, and without its 81 deepest atoms.", "cell": [[13.158, 0.0, 0.0], [-6.579, 11.395, 0.0], [0.0, 0.0, 28.0]], "added": ["F 8.62 5.19 10.25", "F 10.93 1.07 10.25", "F 0.19 5.14 10.25"], "others": ["O 2.07 1.40 10.33", "O -2.25 8.68 10.33", "O 6.76 1.31 10.33", "O 4.34 4.89 10.32", "O 2.07 8.98 10.32", "O 6.75 8.91 10.32", "H 1.84 0.46 10.30", "H -1.32 8.96 10.29", "H 6.05 1.97 10.29", "H 5.27 5.18 10.27", "H 1.86 8.04 10.27", "H 6.03 9.57 10.27", "H 9.14 3.04 9.81", "H -1.94 5.76 9.81", "H -0.62 2.60 9.81", "H -3.65 10.26 9.64", "H -0.48 10.71 9.64", "H 4.13 1.82 9.64", "H 6.13 6.92 9.64", "H 2.93 6.42 9.64", "H 4.10 9.44 9.64", "N -4.38 7.61 9.14", "N 2.18 11.39 9.14", "N 2.20 3.79 9.14", "Si 1.53 9.81 9.02", "Si 3.90 4.02 9.02", "Si 7.73 8.97 9.02", "Si -2.68 7.82 9.02", "Si 7.72 1.36 9.02", "Si 1.54 2.21 9.02", "Si 10.44 0.23 8.98", "Si 8.14 6.04 8.98", "Si 1.16 5.13 8.98", "N 4.57 10.06 8.98", "N 2.16 6.52 8.98", "N 6.43 6.21 8.98", "N 4.58 2.45 8.97", "N -0.17 10.00 8.97", "N -4.41 10.34 8.97", "N -1.99 6.28 8.94", "N -0.15 2.38 8.94", "N 8.72 2.74 8.94", "N 4.39 7.60 7.68", "N -2.19 11.40 7.67", "N -2.19 3.80 7.65", "Si 5.42 6.20 7.57", "Si 5.08 9.19 7.57", "Si 2.66 7.40 7.57", "Si 9.25 3.60 7.57", "Si -1.50 5.39 7.57", "Si -1.16 2.41 7.57", "Si -3.91 11.21 7.56", "Si -1.17 10.00 7.56", "Si 5.08 1.58 7.56", "N 1.94 8.97 7.55", "N 4.42 4.80 7.55", "N 6.80 9.03 7.55", "N 10.97 1.01 7.54", "N 8.55 5.19 7.54", "N 0.22 5.20 7.54", "N 1.97 1.39 7.54", "N -2.19 8.61 7.54", "N 6.80 1.40 7.54"]}, "run_times": ["r²SCAN+rVV10 relaxation of the starting surface in our DFT code, with other functionals' single points (150 atoms): 835 s on 16 vCPUs (AMD EPYC).", "r²SCAN+rVV10 relaxations of a gas in our DFT code, with other functionals' single points, 5 runs (2 to 3 atoms): 29 to 1,851 s each on 8 vCPUs (AMD EPYC).", "relaxations with the treatment undone, on the learned potential PET-MAD-S (1.6): 468 s on 16 vCPUs (Intel Xeon).", "HSE06 single points in our DFT code, from r²SCAN+rVV10's states, 2 runs (147 to 150 atoms): 35 to 37 s each on one H100.", "basin hopping on the learned potentials PET-MAD-XS and PET-MAD-S (1.6), 2 runs (147 atoms): 3,468 to 3,694 s each on 16 vCPUs (AMD EPYC).", "r²SCAN+rVV10 relaxations of a coverage's candidates in our DFT code, with other functionals' single points (147 atoms): 1,742 s on 16 vCPUs (AMD EPYC).", "relaxations with a learned potential, and not DFT (147 atoms): 1 s on one shared H100.", "a look for atoms to remove, on the learned potential PET-MAD-S (1.6): 1 s on 16 vCPUs (Intel Xeon)."]}